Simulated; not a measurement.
{"formula": "Pd5Au2In", "space_group": "I4/mmm", "property": "electron–phonon coupling and superconductivity", "method": {"name": "Harmonic phonons and their coupling to the electrons by linear response in r²SCAN, without spin–orbit coupling, and then the isotropic Eliashberg equations, with an assumed μ* of 0.13, the conventional value (arXiv:cond-mat/9604124), which we take at the phonons' root mean square energy", "program": "dft", "known_error": "In our tests on 39 superconductors it gave 0.3 to 5.5 times the measured transition temperature, and typically 1.3 times, on 20 its λ was typically 1.5 times the value inferred from experiment, and a few metals that hardly superconduct, or don't, got transitions of up to 12 K."}, "notes": ["The mesh of phonons stands for a supercell 12 Å wide. The electrons' smearing of 0.4 eV, with which the phonons were calculated, can hide a weak charge-density wave. For the sums over the Fermi surface, the phonons and their coupling were interpolated onto a much denser mesh.", "Spin–orbit coupling is left out, which may matter with Au.", "A transition temperature of zero means that none was found down to 0.1 K."], "caution": "Some of these results are doubtful; see the notes after them.", "structure": {"cell": {"a": 4.023, "c": 15.865}, "sites": [["Pd", "2a", 0, 0, 0], ["Pd", "8g", 0, 0.5, 0.123], ["Au", "4e", 0, 0, 0.2502], ["In", "2b", 0, 0, 0.5]], "relaxed_in": "r²SCAN", "starting_structure": "a calculated one from the Alexandria database"}, "values": {"electron_phonon_coupling_lambda": 0.16, "lambda_by_the_element_that_moves": {"Pd": 0.1, "Au": 0.05, "In": 0.02}, "three_lowest_branches_share_of_lambda_percent": 32, "most_strongly_coupled_share_of_the_zone_that_gives_half_of_lambda_percent": 27, "superconducting_temperature_K": 0.0, "superconducting_temperature_at_other_mu_star_K": {"0.10": 0, "0.16": 0}, "superconducting_temperature_anisotropic_K": 0.0, "sommerfeld_coefficient_with_phonon_enhancement_mJ_per_K2_per_mol_of_formula_units": 9.5, "states_of_both_spins_at_fermi_level_per_eV_per_atom": 0.43, "plasma_energy_eV": 4.3, "root_mean_square_fermi_speed_1e6_m_per_s": 0.51, "coupling_weighted_logarithmic_mean_phonon_energy_meV": 10, "coupling_weighted_root_mean_square_phonon_energy_meV": 13, "lambda_times_mean_square_phonon_energy_meV2": 25, "phonon_energy_below_which_half_of_lambda_lies_meV": 11, "highest_phonon_energy_meV": 25}, "ground_state": {"method": "r²SCAN", "program": "dft", "energy_above_hull_meV_per_atom": 2, "magnetic_order": "none"}, "notes_on_the_results": {"notes": ["The density of states is averaged over much less than 0.1 eV, and a mean over that range differs from it.", "With an eighth of the points on the mesh for the Fermi surface, λ comes out 3% lower. The full mesh's density of states is within 3% of the converged one. The phonons' own mesh wasn't refined. The phonons were calculated directly at none of the wavevectors that would double the primitive cell, so an instability there could be missed."]}, "run_times": {"this_property": ["r²SCAN single point, 2 runs (8 atoms): 7 s (64 k-points) and 21 s (800 k-points) on 4 vCPUs (Intel Xeon).", "r²SCAN relaxation (8 atoms, 400 k-points, 3 steps): 30 s on 4 vCPUs (AMD EPYC).", "r²SCAN DFPT electron–phonon coupling with its ground state, Boltzmann resistivity and Eliashberg equations (8 atoms, 243 k-points, 9-point q-mesh, 4,608-point fine k- and q-mesh): 21 min on 60 vCPUs (Intel Xeon).", "Together these used 21 vCPU-hours."]}}